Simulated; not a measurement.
{"formula": "Cr4CoIr3", "space_group": "I4/mmm", "property": "orbital make-up of the electronic states", "method": {"name": "r²SCAN, with Löwdin's projections of the states", "program": "our DFT code", "known_error": "In our tests on 61 crystals, our DFT code and VASP agreed within 0.05 eV on a centre and 1 point on a share nine times in ten, but another choice of orbitals often changes a share by 10 to 60% of itself, and typically moves a centre by 0.1 eV, or by 0.3 for an early metal's d and 0.7 for a metal's p."}, "notes": ["Our DFT code projects the states on free atoms' orbitals, made orthogonal by Löwdin's method, and our own script averages over energy, so counts and shares are approximate.", "A shell's centre is the mean energy of the middle 80% of its filled states, over all its element's atoms, and its marks are the means around their 10% and 90% points. Its count includes its share of the bonds, so a formally empty shell has one too.", "Energies are from the Fermi level, and states are counted down to −12 eV, or −17 for Cr 3d. A shell may have gaps between its marks, so its centre is a mean and needn't be a level. Weight in a distant band can pull a mark far out, and the centre too.", "Densities of states are of both spins, and are converged to about 5%, except beside narrow peaks and in dips. Those at the Fermi level are averaged over about 0.1 eV, so beside a steep edge they take in its tail.", "The rest of the states lies in shells that aren't named, such as most elements' outer s, or in no orbital, as between the atoms. Most metals' empty p shells aren't projected on, so their neighbours' counts and shares take in part of that weight.", "These states are calculated without spin–orbit coupling, which would split Ir 5d.", "The remaining notes are on the crystal's structure and ground state.", "r²SCAN puts the magnetic metals Cr, Fe and Co too low in energy beside many of their compounds, so one that has been made can seem unstable, most of all where that element is among its competing phases.", "r²SCAN can give a metal moments that are too large, or that the real one lacks, and can choose the wrong order.", "r²SCAN's large moments on Cr made several metals' volumes over 5% too large in our tests."], "caution": "The crystal's structure or ground state is in some doubt; see the notes after the results.", "structure": {"cell": {"a": 3.772, "c": 14.788}, "sites": [["Cr", "8g", 0, 0.5, 0.1225], ["Co", "2a", 0, 0, 0], ["Ir", "2b", 0, 0, 0.5], ["Ir", "4e", 0, 0, 0.2494]], "relaxed_in": "r²SCAN", "starting_structure": "a calculated one from the Alexandria database"}, "values": {"filled_shells": {"Cr 3d": {"electrons_per_atom": 5.0, "centre_eV": -2.02, "lower_mark_eV": -4.7, "upper_mark_eV": -0.4}, "Co 3d": {"electrons_per_atom": 7.8, "centre_eV": -1.91, "lower_mark_eV": -4.0, "upper_mark_eV": -0.5}, "Ir 5d": {"electrons_per_atom": 7.9, "centre_eV": -3.34, "lower_mark_eV": -5.4, "upper_mark_eV": -0.9}}, "states_at_the_fermi_level_per_eV_per_atom": 1.24, "mean_states_per_eV_per_atom_in_ranges_from_the_fermi_level": {"−1.5 to 0 eV": 1.49, "−0.3 to 0 eV": 1.26, "0 to 0.3 eV": 0.92, "0 to 1.5 eV": 0.6}, "shares_at_the_fermi_level_percent": {"Cr 3d": 45, "Ir 5d": 24, "Co 3d": 13, "the rest": 17}, "states_at_the_fermi_level_per_eV_per_atom_of_its_element": {"Cr 3d": 1.11, "Co 3d": 1.32, "Ir 5d": 0.81}}, "ground_state": {"method": "r²SCAN", "program": "our DFT code", "energy_above_hull_meV_per_atom": 72, "magnetic_order": "antiferromagnetic"}, "notes_on_the_results": {"notes": ["Within 1.5 eV of the Fermi level the density of states, per eV and atom and averaged over about 0.1 eV, is highest (1.79) at −0.65 eV. It stays above half of that from −2.68 to +0.18 eV, which reaches beyond those 1.5 eV. Within 1.5 eV of the Fermi level it is lowest (0.45) at +0.75 eV.", "The remaining notes are on the crystal's structure and ground state.", "In its magnetic order, a distortion shifts atoms by up to 0.01 Å, which is averaged out in the structure that is given."]}, "run_times": {"this_property": ["Our DFT code, r²SCAN single point with density of states (16 atoms, 300 k-points, 1,445-point k-mesh for the density of states, spin-polarised): 96 s on 16 vCPUs (AMD EPYC)."]}}